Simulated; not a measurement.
{"formula": "Zr3Ti3SiAs2", "space_group": "P-62m", "property": "surface energy and work function", "of": {"face": "(1 0 -1 0)", "termination": "Zr, with As at 0.44 Å beneath it as cut"}, "method": {"name": "r²SCAN on a slab", "program": "dft", "known_error": "In our r²SCAN tests, work functions were 0.2 eV too low on average and up to 0.7 (37 faces of 16 crystals), and five elements' mean surface energies within 21% of measurement; compounds' are untested."}, "notes": ["The surface stress is rough: in our test on one face of a metal, it went from 0.8 to 1.9 N/m with the mesh and the thickness.", "The cut breaks 15.2 Zr–As (2.83 Å), 15.2 Zr–Ti (3.09 Å), 15.2 Zr–Zr (3.66 Å) and 7.6 Ti–As (2.70 Å) bonds per nm², for the two new faces together.", "The slab is bare and stoichiometric. A learned potential (PET-OMat) chose its cut and starting positions, from which r²SCAN relaxed it. A reconstruction may have been missed, and no other thickness was tried."], "values": {"surface_energy_J_per_m2": 1.96, "work_function_eV": 3.64, "tensile_surface_stress_averaged_over_directions_N_per_m": 0.8, "outer_atoms_move_out_from_slab_middle_A": {"Zr": -0.17}}, "structure": {"cell": {"a": 6.959, "c": 3.779}, "sites": [["Zr", "3f", 0.4066, 0, 0], ["Ti", "3g", 0.7584, 0, 0.5], ["Si", "1a", 0, 0, 0], ["As", "2d", "1/3", "2/3", 0.5]], "relaxed_in": "r²SCAN", "starting_structure": "a guess, made by putting other elements into another crystal's structure, and relaxing or resizing it with learned potentials", "slab": {"atoms": 27, "thickness_A": 18.1, "surface_cell": {"a": 3.78, "b": 6.96, "gamma": 90.0}}}, "ground_state": {"method": "r²SCAN", "program": "dft", "energy_above_hull_meV_per_atom": 0, "magnetic_order": "none"}, "run_times": {"this_property": ["The learned potential PET-OMat, first guess at the structure, which DFT may not use (9 atoms): 8 s on 4 vCPUs (AMD EPYC).", "The learned potential PET-OMat, screening and relaxations of candidate slabs, 3 runs (at most 112 atoms): from 25 s (1 face) to 2.5 min (10 faces) on 16 vCPUs, summing to 4.3 min.", "r²SCAN relaxation in a fixed cell, 3 runs (27 atoms, cell with vacuum, 5 steps): from 18 s (36 k-points) to 63 s (60 k-points) on 16 vCPUs, summing to 2.3 min.", "r²SCAN single point, 3 runs (27 atoms, cell with vacuum): from 28 s (75 k-points) to 39 s (120 k-points) on 16 vCPUs, summing to 99 s.", "r²SCAN single point, 3 runs (9 atoms): from 39 s (1,152 k-points) to 2.9 min (1,425 k-points) on 4 vCPUs (Intel Xeon), summing to 6.2 min.", "Together these used 2.6 vCPU-hours.", "These runs were for 3 cuts of its faces together."]}}